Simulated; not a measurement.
{"material": "amorphous Si₀.₈Nd₀.₂O₁.₉ on 4H-SiC", "family": "amorphous insulators on GaN and silicon carbide", "design": {"channel": "4H-SiC", "host": "Si", "guest": "Nd", "share": 0.2, "nitrogen": 0}, "what": "one periodic stack of amorphous Si₀.₈Nd₀.₂O₁.₉ and 4H-SiC(0001), with two interfaces", "formula": "Nd8C120H24O88Si152", "method": "Quenched from the melt with the learned potential PET-MAD, and partly relaxed in r²SCAN (our DFT code) with the channel's inner planes held. The barriers use this stack's line-up, HSE06 edges for the channel, and dielectric-dependent PBE0 edges for the vibrating glass. The channel is two mirrored halves, whose backs are capped with hydrogen and face each other across a gap.", "check_against_measurements": {"summary": "Barriers for holes were compared with 18 photoemission values from three groups, mostly of simple oxides on GaN. A change of insulator within one group's values was 0.63 eV off, against 1.03 eV for predicting no change, but among the metal oxides alone it was hardly better than predicting no change. Barriers for electrons failed the same check (1.6 eV off, no better than no change), and oxynitrides, the interface's own dipole and the other properties are unchecked.", "properties": {"barrier for holes": {"bar": "missed, with an error in a change of 0.63 eV, where 0.5 was allowed and predicting no change gives 1.03", "least_change_taken_as_resolved": "0.65 eV"}}, "failed": {"barrier for electrons": "an error in a change of 1.63 eV, against a bar of 0.50 and 1.60 for predicting no change"}}, "known_limit": "Against 12 measured cases on GaN and SiC, ten of this method's conduction edges were within about 0.8 eV, as often high as low. MgO's was about 3 eV too low, and that of an oxide of Al and Ti 1.5 eV too high. So a change in the barrier for electrons between insulators was no better than predicting none. Where our DFT code holds a lanthanide's 4f shell in the core, it uses pslibrary's PAW files with an added f projector. That projector was set by agreement with VASP, so a repeat in VASP isn't wholly independent.", "caveats": ["The learned potential treated Nd as La. DFT has Nd with its 4f shell in the core, so the edges leave out any 4f levels.", "By our own rule, a cell is partly crystallised if its cations' strongest Bragg peak is over half a perfect crystal's. Glassy ones have 0.15 to 0.4 of it, and some lie between.", "The hybrid's gaps of these glasses can miss those of real films by about 2 eV either way. Silica's is 9.9 eV against a measured 8.9 (Afanas'ev and Stesmans, 2000), and MgO's barriers on GaN are 2.3 eV for holes and 0.1 for electrons, against a measured 1.2 and 2.8 (Supardan and colleagues, 2019)."], "against_photoemission": "This very pair wasn't compared. In the check's SiO₂ on 4H-SiC, the insulator's conduction edge over the channel's valence edge is 0.13 eV above one group's measured value, and the barrier for holes is 0.88 eV above one group's measured value. This design may miss by another amount.", "quench_ps": 13.8, "partly_crystallised": false, "strongest_bragg_peak_of_the_cations": 0.217, "barriers_ev": {"electrons": 2.146, "holes": 2.658}, "r2scan_gap_at_one_k_point_ev": 2.574, "largest_force_left_ev_angstrom": 0.061, "structure_from_learned_potential": {"lattice_angstrom": [[9.228, 5.328, 0.0], [-9.228, 5.328, 0.0], [0.0, 0.0, 48.681]], "sites_fractional": [["Si", 0.0013, 0.5051, 0.5632], ["Si", 0.1715, 0.8384, 0.5652], ["Si", 0.0061, 0.0108, 0.5629], ["Si", 0.1687, 0.3402, 0.5614], ["Si", 0.3359, 0.6704, 0.5611], ["Si", 0.345, 0.1744, 0.5644], ["Si", 0.4953, 0.5028, 0.5609], ["Si", 0.669, 0.8365, 0.5612], ["Si", 0.5048, 0.002, 0.5629], ["Si", 0.6682, 0.3459, 0.562], ["Si", 0.8337, 0.673, 0.5626], ["Si", 0.8286, 0.1716, 0.5648], ["C", 0.1684, 0.6723, 0.5505], ["C", 0.3367, 0.0034, 0.5514], ["C", 0.1748, 0.1735, 0.5509], ["C", 0.3321, 0.5038, 0.5477], ["C", 0.5029, 0.8367, 0.5492], ["C", 0.5005, 0.3388, 0.549], ["C", 0.6662, 0.6683, 0.5493], ["C", 0.8361, 0.0074, 0.5506], ["C", 0.6667, 0.174, 0.5505], ["C", 0.8368, 0.508, 0.55], ["C", 0.0041, 0.84, 0.5515], ["C", 0.9976, 0.3344, 0.5508], ["Si", 0.1667, 0.6679, 0.5115], ["Si", 0.3336, 0.0004, 0.5118], ["Si", 0.1687, 0.1678, 0.5115], ["Si", 0.333, 0.5004, 0.5101], ["Si", 0.5003, 0.8338, 0.5107], ["Si", 0.4995, 0.3337, 0.5107], ["Si", 0.6664, 0.6665, 0.5107], ["Si", 0.8341, 0.002, 0.5114], ["Si", 0.6668, 0.168, 0.5114], ["Si", 0.8339, 0.5015, 0.5112], ["Si", 0.0011, 0.8345, 0.5118], ["Si", 0.9989, 0.333, 0.5115], ["C", 0.1667, 0.5, 0.4984], ["C", 0.3333, 0.8333, 0.4984], ["C", 0.1667, 1.0, 0.4984], ["C", 0.3333, 0.3333, 0.4984], ["C", 0.5, 0.6667, 0.4984], ["C", 0.5, 0.1667, 0.4984], ["C", 0.6667, 0.5, 0.4984], ["C", 0.8333, 0.8333, 0.4984], ["C", 0.6667, 1.0, 0.4984], ["C", 0.8333, 0.3333, 0.4984], ["C", 0.0, 0.6667, 0.4984], ["C", 0.0, 0.1667, 0.4984], ["Si", 0.1667, 0.5, 0.4595], ["Si", 0.3333, 0.8333, 0.4595], ["Si", 0.1667, 1.0, 0.4595], ["Si", 0.3333, 0.3333, 0.4595], ["Si", 0.5, 0.6667, 0.4595], ["Si", 0.5, 0.1667, 0.4595], ["Si", 0.6667, 0.5, 0.4595], ["Si", 0.8333, 0.8333, 0.4595], ["Si", 0.6667, 1.0, 0.4595], ["Si", 0.8333, 0.3333, 0.4595], ["Si", 0.0, 0.6667, 0.4595], ["Si", 0.0, 0.1667, 0.4595], ["C", 0.1667, 0.6667, 0.4465], ["C", 0.3333, 0.0, 0.4465], ["C", 0.1667, 0.1667, 0.4465], ["C", 0.3333, 0.5, 0.4465], ["C", 0.5, 0.8333, 0.4465], ["C", 0.5, 0.3333, 0.4465], ["C", 0.6667, 0.6667, 0.4465], ["C", 0.8333, 0.0, 0.4465], ["C", 0.6667, 0.1667, 0.4465], ["C", 0.8333, 0.5, 0.4465], ["C", 0.0, 0.8333, 0.4465], ["C", 0.0, 0.3333, 0.4465], ["Si", 0.1667, 0.6667, 0.4078], ["Si", 0.3333, 0.0, 0.4078], ["Si", 0.1667, 0.1667, 0.4078], ["Si", 0.3333, 0.5, 0.4078], ["Si", 0.5, 0.8333, 0.4078], ["Si", 0.5, 0.3333, 0.4078], ["Si", 0.6667, 0.6667, 0.4078], ["Si", 0.8333, 0.0, 0.4078], ["Si", 0.6667, 0.1667, 0.4078], ["Si", 0.8333, 0.5, 0.4078], ["Si", 0.0, 0.8333, 0.4078], ["Si", 0.0, 0.3333, 0.4078], ["C", 1.0, 0.5, 0.3949], ["C", 0.1667, 0.8333, 0.3949], ["C", 0.0, 0.0, 0.3949], ["C", 0.1667, 0.3333, 0.3949], ["C", 0.3333, 0.6667, 0.3949], ["C", 0.3333, 0.1667, 0.3949], ["C", 0.5, 0.5, 0.3949], ["C", 0.6667, 0.8333, 0.3949], ["C", 0.5, 1.0, 0.3949], ["C", 0.6667, 0.3333, 0.3949], ["C", 0.8333, 0.6667, 0.3949], ["C", 0.8333, 0.1667, 0.3949], ["Si", 1.0, 0.5, 0.356], ["Si", 0.1667, 0.8333, 0.356], ["Si", 0.0, 0.0, 0.356], ["Si", 0.1667, 0.3333, 0.356], ["Si", 0.3333, 0.6667, 0.356], ["Si", 0.3333, 0.1667, 0.356], ["Si", 0.5, 0.5, 0.356], ["Si", 0.6667, 0.8333, 0.356], ["Si", 0.5, 1.0, 0.356], ["Si", 0.6667, 0.3333, 0.356], ["Si", 0.8333, 0.6667, 0.356], ["Si", 0.8333, 0.1667, 0.356], ["C", 0.1667, 0.6667, 0.3431], ["C", 0.3333, 0.0, 0.3431], ["C", 0.1667, 0.1667, 0.3431], ["C", 0.3333, 0.5, 0.3431], ["C", 0.5, 0.8333, 0.3431], ["C", 0.5, 0.3333, 0.3431], ["C", 0.6667, 0.6667, 0.3431], ["C", 0.8333, 0.0, 0.3431], ["C", 0.6667, 0.1667, 0.3431], ["C", 0.8333, 0.5, 0.3431], ["C", 0.0, 0.8333, 0.3431], ["C", 0.0, 0.3333, 0.3431], ["H", 0.1667, 0.6667, 0.3211], ["H", 0.3333, 0.0, 0.3211], ["H", 0.1667, 0.1667, 0.3211], ["H", 0.3333, 0.5, 0.3211], ["H", 0.5, 0.8333, 0.3211], ["H", 0.5, 0.3333, 0.3211], ["H", 0.6667, 0.6667, 0.3211], ["H", 0.8333, 0.0, 0.3211], ["H", 0.6667, 0.1667, 0.3211], ["H", 0.8333, 0.5, 0.3211], ["H", 0.0, 0.8333, 0.3211], ["H", 0.0, 0.3333, 0.3211], ["Si", 0.9982, 0.4988, 0.0005], ["Si", 0.1642, 0.8334, 0.0003], ["Si", 0.0008, 0.9988, 0.0005], ["Si", 0.1681, 0.3316, 0.002], ["Si", 0.3314, 0.6657, 0.001], ["Si", 0.3319, 0.1639, 0.0021], ["Si", 0.4957, 0.496, 0.9996], ["Si", 0.6597, 0.8324, 0.9977], ["Si", 0.4979, 0.9961, 0.9991], ["Si", 0.6636, 0.3353, 0.9998], ["Si", 0.8386, 0.6729, 0.9988], ["Si", 0.8402, 0.1722, 0.9983], ["C", 0.1647, 0.6665, 0.0127], ["C", 0.334, 0.9982, 0.0127], ["C", 0.1652, 0.1642, 0.0144], ["C", 0.3336, 0.5007, 0.0136], ["C", 0.4987, 0.8329, 0.0135], ["C", 0.4987, 0.333, 0.0138], ["C", 0.6655, 0.6666, 0.0102], ["C", 0.8307, 0.9994, 0.0107], ["C", 0.6673, 0.167, 0.0107], ["C", 0.8316, 0.5019, 0.0122], ["C", 0.9999, 0.8338, 0.0143], ["C", 0.0019, 0.3343, 0.0135], ["Si", 0.1662, 0.6666, 0.0517], ["Si", 0.3335, 0.9994, 0.0518], ["Si", 0.1661, 0.1658, 0.0524], ["Si", 0.3337, 0.5004, 0.0521], ["Si", 0.5002, 0.8335, 0.0518], ["Si", 0.5001, 0.3337, 0.0521], ["Si", 0.6665, 0.6669, 0.0507], ["Si", 0.8323, 0.9998, 0.0508], ["Si", 0.6668, 0.1665, 0.0509], ["Si", 0.8329, 0.5007, 0.0514], ["Si", 0.9999, 0.8332, 0.0522], ["Si", 0.0001, 0.3333, 0.052], ["C", 0.1667, 0.5, 0.0645], ["C", 0.3333, 0.8333, 0.0645], ["C", 0.1667, 1.0, 0.0645], ["C", 0.3333, 0.3333, 0.0645], ["C", 0.5, 0.6667, 0.0645], ["C", 0.5, 0.1667, 0.0645], ["C", 0.6667, 0.5, 0.0645], ["C", 0.8333, 0.8333, 0.0645], ["C", 0.6667, 1.0, 0.0645], ["C", 0.8333, 0.3333, 0.0645], ["C", 0.0, 0.6667, 0.0645], ["C", 0.0, 0.1667, 0.0645], ["Si", 0.1667, 0.5, 0.1034], ["Si", 0.3333, 0.8333, 0.1034], ["Si", 0.1667, 1.0, 0.1034], ["Si", 0.3333, 0.3333, 0.1034], ["Si", 0.5, 0.6667, 0.1034], ["Si", 0.5, 0.1667, 0.1034], ["Si", 0.6667, 0.5, 0.1034], ["Si", 0.8333, 0.8333, 0.1034], ["Si", 0.6667, 1.0, 0.1034], ["Si", 0.8333, 0.3333, 0.1034], ["Si", 0.0, 0.6667, 0.1034], ["Si", 0.0, 0.1667, 0.1034], ["C", 0.1667, 0.6667, 0.1164], ["C", 0.3333, 0.0, 0.1164], ["C", 0.1667, 0.1667, 0.1164], ["C", 0.3333, 0.5, 0.1164], ["C", 0.5, 0.8333, 0.1164], ["C", 0.5, 0.3333, 0.1164], ["C", 0.6667, 0.6667, 0.1164], ["C", 0.8333, 0.0, 0.1164], ["C", 0.6667, 0.1667, 0.1164], ["C", 0.8333, 0.5, 0.1164], ["C", 0.0, 0.8333, 0.1164], ["C", 0.0, 0.3333, 0.1164], ["Si", 0.1667, 0.6667, 0.1552], ["Si", 0.3333, 0.0, 0.1552], ["Si", 0.1667, 0.1667, 0.1552], ["Si", 0.3333, 0.5, 0.1552], ["Si", 0.5, 0.8333, 0.1552], ["Si", 0.5, 0.3333, 0.1552], ["Si", 0.6667, 0.6667, 0.1552], ["Si", 0.8333, 0.0, 0.1552], ["Si", 0.6667, 0.1667, 0.1552], ["Si", 0.8333, 0.5, 0.1552], ["Si", 0.0, 0.8333, 0.1552], ["Si", 0.0, 0.3333, 0.1552], ["C", 1.0, 0.5, 0.168], ["C", 0.1667, 0.8333, 0.168], ["C", 0.0, 0.0, 0.168], ["C", 0.1667, 0.3333, 0.168], ["C", 0.3333, 0.6667, 0.168], ["C", 0.3333, 0.1667, 0.168], ["C", 0.5, 0.5, 0.168], ["C", 0.6667, 0.8333, 0.168], ["C", 0.5, 1.0, 0.168], ["C", 0.6667, 0.3333, 0.168], ["C", 0.8333, 0.6667, 0.168], ["C", 0.8333, 0.1667, 0.168], ["Si", 1.0, 0.5, 0.2069], ["Si", 0.1667, 0.8333, 0.2069], ["Si", 0.0, 0.0, 0.2069], ["Si", 0.1667, 0.3333, 0.2069], ["Si", 0.3333, 0.6667, 0.2069], ["Si", 0.3333, 0.1667, 0.2069], ["Si", 0.5, 0.5, 0.2069], ["Si", 0.6667, 0.8333, 0.2069], ["Si", 0.5, 1.0, 0.2069], ["Si", 0.6667, 0.3333, 0.2069], ["Si", 0.8333, 0.6667, 0.2069], ["Si", 0.8333, 0.1667, 0.2069], ["C", 0.1667, 0.6667, 0.2198], ["C", 0.3333, 0.0, 0.2198], ["C", 0.1667, 0.1667, 0.2198], ["C", 0.3333, 0.5, 0.2198], ["C", 0.5, 0.8333, 0.2198], ["C", 0.5, 0.3333, 0.2198], ["C", 0.6667, 0.6667, 0.2198], ["C", 0.8333, 0.0, 0.2198], ["C", 0.6667, 0.1667, 0.2198], ["C", 0.8333, 0.5, 0.2198], ["C", 0.0, 0.8333, 0.2198], ["C", 0.0, 0.3333, 0.2198], ["H", 0.1667, 0.6667, 0.2418], ["H", 0.3333, 0.0, 0.2418], ["H", 0.1667, 0.1667, 0.2418], ["H", 0.3333, 0.5, 0.2418], ["H", 0.5, 0.8333, 0.2418], ["H", 0.5, 0.3333, 0.2418], ["H", 0.6667, 0.6667, 0.2418], ["H", 0.8333, 0.0, 0.2418], ["H", 0.6667, 0.1667, 0.2418], ["H", 0.8333, 0.5, 0.2418], ["H", 0.0, 0.8333, 0.2418], ["H", 0.0, 0.3333, 0.2418], ["O", 0.8583, 0.275, 0.872], ["Si", 0.9148, 0.1567, 0.8702], ["O", 0.4616, 0.3038, 0.7041], ["Si", 0.5896, 0.1521, 0.8243], ["Si", 0.6224, 0.441, 0.8943], ["Nd", 0.4859, 0.3869, 0.8342], ["Nd", 0.0722, 0.9278, 0.7174], ["O", 0.2228, 0.3051, 0.8068], ["O", 0.6232, 0.6568, 0.635], ["O", 0.2804, 0.5033, 0.639], ["Si", 0.9291, 0.7173, 0.7786], ["O", 0.6251, 0.0248, 0.8308], ["O", 0.5534, 0.2814, 0.911], ["O", 0.7224, 0.44, 0.8683], ["O", 0.6275, 0.003, 0.7555], ["Si", 0.6205, 0.1454, 0.7638], ["Nd", 0.0377, 0.4212, 0.6337], ["Si", 0.1559, 0.5816, 0.8492], ["O", 0.9552, 0.8346, 0.7562], ["O", 0.4666, 0.4638, 0.966], ["O", 0.5108, 0.4799, 0.8806], ["O", 0.3306, 0.174, 0.9685], ["O", 0.6774, 0.9971, 0.6431], ["Si", 0.6036, 0.5245, 0.6563], ["O", 0.2293, 0.6666, 0.8212], ["O", 0.9117, 0.7506, 0.687], ["O", 0.4967, 0.823, 0.868], ["O", 0.8725, 0.2006, 0.9652], ["O", 0.4995, 0.3692, 0.6407], ["O", 0.535, 0.1756, 0.7399], ["Si", 0.7482, 0.7612, 0.6142], ["O", 0.0212, 0.0373, 0.5962], ["O", 0.948, 0.0313, 0.6918], ["Nd", 0.2487, 0.432, 0.8987], ["Si", 0.0404, 0.187, 0.6789], ["O", 0.744, 0.3103, 0.8264], ["O", 0.1503, 0.8382, 0.9669], ["O", 0.9819, 0.1737, 0.8383], ["O", 0.2221, 0.1754, 0.7354], ["O", 0.2089, 0.2764, 0.6876], ["O", 0.868, 0.7033, 0.9655], ["Si", 0.1742, 0.659, 0.7897], ["Si", 0.474, 0.8187, 0.9525], ["O", 0.5231, 0.9911, 0.5958], ["Si", 0.0231, 0.0246, 0.629], ["O", 0.1792, 0.4407, 0.8495], ["O", 0.6741, 0.8056, 0.8317], ["O", 0.0408, 0.7023, 0.6427], ["Si", 0.3788, 0.8173, 0.8898], ["Si", 0.6764, 0.7239, 0.8037], ["Nd", 0.4407, 0.702, 0.7338], ["O", 0.453, 0.8159, 0.6907], ["O", 0.1451, 0.9884, 0.6396], ["O", 0.2304, 0.8547, 0.7022], ["O", 0.6984, 0.8543, 0.7258], ["O", 0.3409, 0.6767, 0.9673], ["O", 0.0421, 0.1843, 0.8905], ["O", 0.5977, 0.1887, 0.6315], ["O", 0.5392, 0.1338, 0.7921], ["Si", 0.3227, 0.3119, 0.956], ["Si", 0.3332, 0.5111, 0.6084], ["O", 0.051, 0.4842, 0.7808], ["O", 0.9873, 0.4853, 0.9673], ["Si", 0.9099, 0.4395, 0.7609], ["O", 0.7744, 0.9967, 0.8716], ["O", 0.1844, 0.3667, 0.595], ["O", 0.5407, 0.5644, 0.8023], ["Si", 0.6853, 0.3651, 0.9343], ["O", 0.7232, 0.3085, 0.7009], ["Si", 0.7484, 0.9472, 0.7541], ["Si", 0.155, 0.2824, 0.8371], ["Si", 0.8965, 0.3793, 0.6997], ["Si", 0.6498, 0.0786, 0.619], ["O", 0.3418, 0.6556, 0.5945], ["O", 0.299, 0.708, 0.7676], ["O", 0.8049, 0.1702, 0.599], ["O", 0.6587, 0.3726, 0.5948], ["O", 0.9094, 0.0803, 0.757], ["O", 0.6792, 0.82, 0.7774], ["Si", 0.1781, 0.8565, 0.6325], ["Si", 0.9447, 0.3502, 0.9461], ["O", 0.1839, 0.8455, 0.599], ["O", 0.4345, 0.7893, 0.9198], ["O", 0.0374, 0.168, 0.6447], ["O", 0.3396, 0.9407, 0.8904], ["O", 0.3042, 0.285, 0.9238], ["O", 0.7858, 0.2776, 0.7672], ["Si", 0.0138, 0.8481, 0.9526], ["O", 0.0833, 0.7429, 0.7904], ["O", 0.9853, 0.5302, 0.8489], ["O", 0.4676, 0.4982, 0.5945], ["O", 0.9647, 0.5195, 0.6796], ["O", 0.4853, 0.9677, 0.9652], ["O", 0.761, 0.5311, 0.6542], ["O", 0.3195, 0.8854, 0.6498], ["O", 0.1864, 0.3229, 0.9688], ["Si", 0.3683, 0.9031, 0.6829], ["O", 0.8665, 0.8812, 0.6355], ["O", 0.7261, 0.5246, 0.9207], ["O", 0.9686, 0.426, 0.7301], ["O", 0.0092, 0.9865, 0.9672], ["O", 0.9989, 0.5044, 0.5961], ["O", 0.8568, 0.5552, 0.7634], ["O", 0.6247, 0.8267, 0.964], ["Nd", 0.2244, 0.0682, 0.8971], ["O", 0.0447, 0.8821, 0.9209], ["Si", 0.8288, 0.3869, 0.855], ["Si", 0.53, 0.2793, 0.6171], ["Nd", 0.6931, 0.8466, 0.6771], ["O", 0.8086, 0.3269, 0.9274], ["O", 0.6803, 0.8341, 0.5946], ["Si", 0.6424, 0.9116, 0.8503], ["O", 0.96, 0.285, 0.6841], ["O", 0.4819, 0.0775, 0.6876], ["O", 0.6495, 0.3409, 0.9664], ["O", 0.2584, 0.2533, 0.8572], ["O", 0.8241, 0.6893, 0.5962], ["O", 0.2343, 0.6615, 0.8781], ["O", 0.4721, 0.1675, 0.8415], ["Nd", 0.1237, 0.2809, 0.7644], ["Si", 0.9191, 0.6377, 0.6674], ["O", 0.5673, 0.5813, 0.6835], ["Si", 0.3177, 0.3086, 0.7143], ["Si", 0.5478, 0.2148, 0.7075], ["O", 0.3316, 0.4479, 0.7306], ["O", 0.8258, 0.7141, 0.8033], ["O", 0.0778, 0.3998, 0.9262], ["O", 0.3814, 0.1875, 0.598]]}, "structure_after_r2scan": {"lattice_angstrom": [[9.228, 5.328, 0.0], [-9.228, 5.328, 0.0], [0.0, 0.0, 48.681]], "sites_fractional": [["Si", 0.0, 0.5015, 0.564], ["Si", 0.1701, 0.8349, 0.5649], ["Si", 0.0041, 0.0068, 0.5629], ["Si", 0.1664, 0.3363, 0.5612], ["Si", 0.3338, 0.6674, 0.5615], ["Si", 0.3428, 0.1706, 0.5642], ["Si", 0.4934, 0.4999, 0.5613], ["Si", 0.667, 0.833, 0.5616], ["Si", 0.5032, 0.9988, 0.563], ["Si", 0.6661, 0.3425, 0.5624], ["Si", 0.8314, 0.6694, 0.5628], ["Si", 0.8271, 0.1688, 0.5649], ["C", 0.1667, 0.669, 0.5506], ["C", 0.3354, 0.0005, 0.5513], ["C", 0.1726, 0.1701, 0.5509], ["C", 0.3305, 0.501, 0.5478], ["C", 0.5012, 0.8337, 0.5494], ["C", 0.4992, 0.3366, 0.5492], ["C", 0.6644, 0.6656, 0.5494], ["C", 0.8342, 0.0043, 0.551], ["C", 0.6653, 0.1714, 0.5507], ["C", 0.8353, 0.5048, 0.5505], ["C", 0.0022, 0.8368, 0.5515], ["C", 0.996, 0.3315, 0.5508], ["Si", 0.1664, 0.6671, 0.5116], ["Si", 0.3336, 0.9999, 0.5118], ["Si", 0.1684, 0.1673, 0.5115], ["Si", 0.3328, 0.5001, 0.5102], ["Si", 0.5, 0.8331, 0.5109], ["Si", 0.4994, 0.3335, 0.5109], ["Si", 0.6659, 0.6659, 0.5109], ["Si", 0.8336, 0.0015, 0.5116], ["Si", 0.6666, 0.1677, 0.5116], ["Si", 0.8338, 0.501, 0.5115], ["Si", 0.0007, 0.8337, 0.5118], ["Si", 0.9985, 0.3324, 0.5116], ["C", 0.1667, 0.5, 0.4984], ["C", 0.3333, 0.8333, 0.4984], ["C", 0.1667, 1.0, 0.4984], ["C", 0.3333, 0.3333, 0.4984], ["C", 0.5, 0.6667, 0.4984], ["C", 0.5, 0.1667, 0.4984], ["C", 0.6667, 0.5, 0.4984], ["C", 0.8333, 0.8333, 0.4984], ["C", 0.6667, 1.0, 0.4984], ["C", 0.8333, 0.3333, 0.4984], ["C", 0.0, 0.6667, 0.4984], ["C", 0.0, 0.1667, 0.4984], ["Si", 0.1667, 0.5, 0.4595], ["Si", 0.3333, 0.8333, 0.4595], ["Si", 0.1667, 1.0, 0.4595], ["Si", 0.3333, 0.3333, 0.4595], ["Si", 0.5, 0.6667, 0.4595], ["Si", 0.5, 0.1667, 0.4595], ["Si", 0.6667, 0.5, 0.4595], ["Si", 0.8333, 0.8333, 0.4595], ["Si", 0.6667, 1.0, 0.4595], ["Si", 0.8333, 0.3333, 0.4595], ["Si", 0.0, 0.6667, 0.4595], ["Si", 0.0, 0.1667, 0.4595], ["C", 0.1667, 0.6667, 0.4465], ["C", 0.3333, 0.0, 0.4465], ["C", 0.1667, 0.1667, 0.4465], ["C", 0.3333, 0.5, 0.4465], ["C", 0.5, 0.8333, 0.4465], ["C", 0.5, 0.3333, 0.4465], ["C", 0.6667, 0.6667, 0.4465], ["C", 0.8333, 0.0, 0.4465], ["C", 0.6667, 0.1667, 0.4465], ["C", 0.8333, 0.5, 0.4465], ["C", 0.0, 0.8333, 0.4465], ["C", 0.0, 0.3333, 0.4465], ["Si", 0.1667, 0.6667, 0.4078], ["Si", 0.3333, 0.0, 0.4078], ["Si", 0.1667, 0.1667, 0.4078], ["Si", 0.3333, 0.5, 0.4078], ["Si", 0.5, 0.8333, 0.4078], ["Si", 0.5, 0.3333, 0.4078], ["Si", 0.6667, 0.6667, 0.4078], ["Si", 0.8333, 0.0, 0.4078], ["Si", 0.6667, 0.1667, 0.4078], ["Si", 0.8333, 0.5, 0.4078], ["Si", 0.0, 0.8333, 0.4078], ["Si", 0.0, 0.3333, 0.4078], ["C", 1.0, 0.5, 0.3949], ["C", 0.1667, 0.8333, 0.3949], ["C", 0.0, 0.0, 0.3949], ["C", 0.1667, 0.3333, 0.3949], ["C", 0.3333, 0.6667, 0.3949], ["C", 0.3333, 0.1667, 0.3949], ["C", 0.5, 0.5, 0.3949], ["C", 0.6667, 0.8333, 0.3949], ["C", 0.5, 1.0, 0.3949], ["C", 0.6667, 0.3333, 0.3949], ["C", 0.8333, 0.6667, 0.3949], ["C", 0.8333, 0.1667, 0.3949], ["Si", 1.0, 0.5, 0.356], ["Si", 0.1667, 0.8333, 0.356], ["Si", 0.0, 0.0, 0.356], ["Si", 0.1667, 0.3333, 0.356], ["Si", 0.3333, 0.6667, 0.356], ["Si", 0.3333, 0.1667, 0.356], ["Si", 0.5, 0.5, 0.356], ["Si", 0.6667, 0.8333, 0.356], ["Si", 0.5, 1.0, 0.356], ["Si", 0.6667, 0.3333, 0.356], ["Si", 0.8333, 0.6667, 0.356], ["Si", 0.8333, 0.1667, 0.356], ["C", 0.1667, 0.6667, 0.3431], ["C", 0.3333, 0.0, 0.3431], ["C", 0.1667, 0.1667, 0.3431], ["C", 0.3333, 0.5, 0.3431], ["C", 0.5, 0.8333, 0.3431], ["C", 0.5, 0.3333, 0.3431], ["C", 0.6667, 0.6667, 0.3431], ["C", 0.8333, 0.0, 0.3431], ["C", 0.6667, 0.1667, 0.3431], ["C", 0.8333, 0.5, 0.3431], ["C", 0.0, 0.8333, 0.3431], ["C", 0.0, 0.3333, 0.3431], ["H", 0.1667, 0.6667, 0.3211], ["H", 0.3333, 0.0, 0.3211], ["H", 0.1667, 0.1667, 0.3211], ["H", 0.3333, 0.5, 0.3211], ["H", 0.5, 0.8333, 0.3211], ["H", 0.5, 0.3333, 0.3211], ["H", 0.6667, 0.6667, 0.3211], ["H", 0.8333, 0.0, 0.3211], ["H", 0.6667, 0.1667, 0.3211], ["H", 0.8333, 0.5, 0.3211], ["H", 0.0, 0.8333, 0.3211], ["H", 0.0, 0.3333, 0.3211], ["Si", 0.9991, 0.4961, 0.0002], ["Si", 0.1642, 0.831, 0.0006], ["Si", 0.0006, 0.9963, 0.0005], ["Si", 0.1689, 0.3291, 0.0017], ["Si", 0.3317, 0.6635, 0.0009], ["Si", 0.3322, 0.1613, 0.0024], ["Si", 0.4963, 0.4939, 0.9997], ["Si", 0.6603, 0.83, 0.9979], ["Si", 0.4978, 0.9929, 0.9988], ["Si", 0.6633, 0.3318, 0.9993], ["Si", 0.8384, 0.6699, 0.9986], ["Si", 0.8406, 0.1696, 0.9985], ["C", 0.1649, 0.664, 0.0126], ["C", 0.3344, 0.9958, 0.0127], ["C", 0.1651, 0.1618, 0.0144], ["C", 0.3337, 0.4988, 0.0135], ["C", 0.4989, 0.8307, 0.0135], ["C", 0.4997, 0.3309, 0.0138], ["C", 0.666, 0.6645, 0.0102], ["C", 0.831, 0.9974, 0.0109], ["C", 0.6672, 0.1644, 0.0105], ["C", 0.8318, 0.4989, 0.0117], ["C", 0.9995, 0.8313, 0.0143], ["C", 0.0028, 0.3323, 0.0134], ["Si", 0.1661, 0.6661, 0.0516], ["Si", 0.3337, 0.999, 0.0517], ["Si", 0.1658, 0.1654, 0.0523], ["Si", 0.3336, 0.5, 0.0519], ["Si", 0.5001, 0.8332, 0.0517], ["Si", 0.5003, 0.3334, 0.052], ["Si", 0.6665, 0.6664, 0.0507], ["Si", 0.8324, 0.9993, 0.0508], ["Si", 0.6666, 0.1659, 0.0507], ["Si", 0.8329, 0.5002, 0.0511], ["Si", 0.9997, 0.8328, 0.0521], ["Si", 0.0005, 0.333, 0.0518], ["C", 0.1667, 0.5, 0.0645], ["C", 0.3333, 0.8333, 0.0645], ["C", 0.1667, 1.0, 0.0645], ["C", 0.3333, 0.3333, 0.0645], ["C", 0.5, 0.6667, 0.0645], ["C", 0.5, 0.1667, 0.0645], ["C", 0.6667, 0.5, 0.0645], ["C", 0.8333, 0.8333, 0.0645], ["C", 0.6667, 1.0, 0.0645], ["C", 0.8333, 0.3333, 0.0645], ["C", 0.0, 0.6667, 0.0645], ["C", 0.0, 0.1667, 0.0645], ["Si", 0.1667, 0.5, 0.1034], ["Si", 0.3333, 0.8333, 0.1034], ["Si", 0.1667, 1.0, 0.1034], ["Si", 0.3333, 0.3333, 0.1034], ["Si", 0.5, 0.6667, 0.1034], ["Si", 0.5, 0.1667, 0.1034], ["Si", 0.6667, 0.5, 0.1034], ["Si", 0.8333, 0.8333, 0.1034], ["Si", 0.6667, 1.0, 0.1034], ["Si", 0.8333, 0.3333, 0.1034], ["Si", 0.0, 0.6667, 0.1034], ["Si", 0.0, 0.1667, 0.1034], ["C", 0.1667, 0.6667, 0.1164], ["C", 0.3333, 0.0, 0.1164], ["C", 0.1667, 0.1667, 0.1164], ["C", 0.3333, 0.5, 0.1164], ["C", 0.5, 0.8333, 0.1164], ["C", 0.5, 0.3333, 0.1164], ["C", 0.6667, 0.6667, 0.1164], ["C", 0.8333, 0.0, 0.1164], ["C", 0.6667, 0.1667, 0.1164], ["C", 0.8333, 0.5, 0.1164], ["C", 0.0, 0.8333, 0.1164], ["C", 0.0, 0.3333, 0.1164], ["Si", 0.1667, 0.6667, 0.1552], ["Si", 0.3333, 0.0, 0.1552], ["Si", 0.1667, 0.1667, 0.1552], ["Si", 0.3333, 0.5, 0.1552], ["Si", 0.5, 0.8333, 0.1552], ["Si", 0.5, 0.3333, 0.1552], ["Si", 0.6667, 0.6667, 0.1552], ["Si", 0.8333, 0.0, 0.1552], ["Si", 0.6667, 0.1667, 0.1552], ["Si", 0.8333, 0.5, 0.1552], ["Si", 0.0, 0.8333, 0.1552], ["Si", 0.0, 0.3333, 0.1552], ["C", 1.0, 0.5, 0.168], ["C", 0.1667, 0.8333, 0.168], ["C", 0.0, 0.0, 0.168], ["C", 0.1667, 0.3333, 0.168], ["C", 0.3333, 0.6667, 0.168], ["C", 0.3333, 0.1667, 0.168], ["C", 0.5, 0.5, 0.168], ["C", 0.6667, 0.8333, 0.168], ["C", 0.5, 1.0, 0.168], ["C", 0.6667, 0.3333, 0.168], ["C", 0.8333, 0.6667, 0.168], ["C", 0.8333, 0.1667, 0.168], ["Si", 1.0, 0.5, 0.2069], ["Si", 0.1667, 0.8333, 0.2069], ["Si", 0.0, 0.0, 0.2069], ["Si", 0.1667, 0.3333, 0.2069], ["Si", 0.3333, 0.6667, 0.2069], ["Si", 0.3333, 0.1667, 0.2069], ["Si", 0.5, 0.5, 0.2069], ["Si", 0.6667, 0.8333, 0.2069], ["Si", 0.5, 1.0, 0.2069], ["Si", 0.6667, 0.3333, 0.2069], ["Si", 0.8333, 0.6667, 0.2069], ["Si", 0.8333, 0.1667, 0.2069], ["C", 0.1667, 0.6667, 0.2198], ["C", 0.3333, 0.0, 0.2198], ["C", 0.1667, 0.1667, 0.2198], ["C", 0.3333, 0.5, 0.2198], ["C", 0.5, 0.8333, 0.2198], ["C", 0.5, 0.3333, 0.2198], ["C", 0.6667, 0.6667, 0.2198], ["C", 0.8333, 0.0, 0.2198], ["C", 0.6667, 0.1667, 0.2198], ["C", 0.8333, 0.5, 0.2198], ["C", 0.0, 0.8333, 0.2198], ["C", 0.0, 0.3333, 0.2198], ["H", 0.1667, 0.6667, 0.2418], ["H", 0.3333, 0.0, 0.2418], ["H", 0.1667, 0.1667, 0.2418], ["H", 0.3333, 0.5, 0.2418], ["H", 0.5, 0.8333, 0.2418], ["H", 0.5, 0.3333, 0.2418], ["H", 0.6667, 0.6667, 0.2418], ["H", 0.8333, 0.0, 0.2418], ["H", 0.6667, 0.1667, 0.2418], ["H", 0.8333, 0.5, 0.2418], ["H", 0.0, 0.8333, 0.2418], ["H", 0.0, 0.3333, 0.2418], ["O", 0.8647, 0.2375, 0.8728], ["Si", 0.9197, 0.1187, 0.8706], ["O", 0.4614, 0.2701, 0.706], ["Si", 0.6218, 0.1209, 0.8218], ["Si", 0.6218, 0.4021, 0.8908], ["Nd", 0.4753, 0.3244, 0.8317], ["Nd", 0.0453, 0.8882, 0.7178], ["O", 0.2224, 0.2541, 0.8061], ["O", 0.6203, 0.6515, 0.6365], ["O", 0.2702, 0.4906, 0.6391], ["Si", 0.9354, 0.6609, 0.7792], ["O", 0.6554, 0.9921, 0.8281], ["O", 0.5527, 0.2487, 0.91], ["O", 0.7326, 0.4004, 0.8671], ["O", 0.6415, 0.9562, 0.7541], ["Si", 0.6493, 0.1064, 0.7609], ["Nd", 0.027, 0.3878, 0.632], ["Si", 0.1722, 0.5418, 0.8471], ["O", 0.9411, 0.7451, 0.7523], ["O", 0.4685, 0.4607, 0.9662], ["O", 0.5056, 0.4272, 0.8751], ["O", 0.3319, 0.1701, 0.9688], ["O", 0.6775, 0.9925, 0.6435], ["Si", 0.5913, 0.5104, 0.6566], ["O", 0.2433, 0.616, 0.8181], ["O", 0.8988, 0.7295, 0.6851], ["O", 0.5072, 0.8082, 0.8668], ["O", 0.8747, 0.1963, 0.9655], ["O", 0.4871, 0.3574, 0.6405], ["O", 0.5674, 0.1478, 0.738], ["Si", 0.7425, 0.7525, 0.6145], ["O", 0.0185, 0.0295, 0.5963], ["O", 0.931, 0.0115, 0.6916], ["Nd", 0.2359, 0.396, 0.8977], ["Si", 0.0365, 0.166, 0.6792], ["O", 0.7752, 0.2769, 0.8249], ["O", 0.1501, 0.835, 0.9673], ["O", 0.9836, 0.1328, 0.8385], ["O", 0.2164, 0.1245, 0.7357], ["O", 0.2034, 0.2349, 0.6885], ["O", 0.868, 0.699, 0.9652], ["Si", 0.1945, 0.6148, 0.7861], ["Si", 0.4762, 0.8137, 0.9521], ["O", 0.5228, 0.9862, 0.5959], ["Si", 0.021, 0.0115, 0.6288], ["O", 0.1906, 0.3966, 0.8488], ["O", 0.6808, 0.7615, 0.8325], ["O", 0.027, 0.6924, 0.6403], ["Si", 0.3833, 0.7923, 0.888], ["Si", 0.6957, 0.6821, 0.8049], ["Nd", 0.4375, 0.6454, 0.7277], ["O", 0.4392, 0.7854, 0.6902], ["O", 0.1436, 0.9771, 0.6393], ["O", 0.2193, 0.8418, 0.7011], ["O", 0.6902, 0.7937, 0.7245], ["O", 0.3424, 0.6739, 0.9672], ["O", 0.0506, 0.1552, 0.8909], ["O", 0.5904, 0.1794, 0.6319], ["O", 0.578, 0.1099, 0.7894], ["Si", 0.3269, 0.3084, 0.956], ["Si", 0.3272, 0.5052, 0.6086], ["O", 0.0735, 0.4394, 0.7764], ["O", 0.9922, 0.4805, 0.967], ["Si", 0.9225, 0.3987, 0.7599], ["O", 0.7836, 0.9568, 0.8721], ["O", 0.1799, 0.3593, 0.5951], ["O", 0.5722, 0.517, 0.8042], ["Si", 0.6808, 0.3474, 0.9335], ["O", 0.7247, 0.2874, 0.6967], ["Si", 0.7485, 0.8849, 0.7531], ["Si", 0.1568, 0.2334, 0.8368], ["Si", 0.8983, 0.369, 0.6971], ["Si", 0.6467, 0.0724, 0.6194], ["O", 0.3382, 0.6505, 0.5948], ["O", 0.3212, 0.6677, 0.7645], ["O", 0.8045, 0.1674, 0.5998], ["O", 0.6546, 0.3657, 0.5954], ["O", 0.9176, 0.0054, 0.7542], ["O", 0.6869, 0.7678, 0.7778], ["Si", 0.1723, 0.8423, 0.6318], ["Si", 0.9476, 0.344, 0.946], ["O", 0.1838, 0.8394, 0.5985], ["O", 0.4415, 0.7814, 0.9192], ["O", 0.0363, 0.1546, 0.6449], ["O", 0.3248, 0.9017, 0.8875], ["O", 0.3156, 0.2785, 0.9238], ["O", 0.8249, 0.2248, 0.762], ["Si", 0.0144, 0.8444, 0.9528], ["O", 0.0985, 0.694, 0.7873], ["O", 0.0027, 0.4936, 0.8488], ["O", 0.464, 0.4947, 0.595], ["O", 0.9595, 0.5013, 0.6751], ["O", 0.4851, 0.9622, 0.9648], ["O", 0.7458, 0.5121, 0.6538], ["O", 0.3092, 0.8612, 0.6494], ["O", 0.1896, 0.3183, 0.9685], ["Si", 0.3569, 0.8772, 0.6827], ["O", 0.862, 0.8722, 0.6358], ["O", 0.7117, 0.4983, 0.9176], ["O", 0.966, 0.4279, 0.7272], ["O", 0.008, 0.9817, 0.9672], ["O", 0.9977, 0.4952, 0.5968], ["O", 0.8483, 0.4843, 0.772], ["O", 0.6263, 0.8232, 0.9642], ["Nd", 0.2373, 0.051, 0.8983], ["O", 0.0495, 0.878, 0.9211], ["Si", 0.8436, 0.352, 0.8544], ["Si", 0.5238, 0.2705, 0.6172], ["Nd", 0.6882, 0.8336, 0.6761], ["O", 0.8114, 0.3194, 0.9274], ["O", 0.6757, 0.8268, 0.5951], ["Si", 0.6556, 0.8764, 0.8496], ["O", 0.9717, 0.278, 0.6835], ["O", 0.483, 0.0482, 0.6869], ["O", 0.6475, 0.3331, 0.9657], ["O", 0.2529, 0.1909, 0.856], ["O", 0.818, 0.6814, 0.5965], ["O", 0.2528, 0.6251, 0.8759], ["O", 0.5005, 0.1305, 0.8387], ["Nd", 0.1137, 0.2216, 0.765], ["Si", 0.9086, 0.6198, 0.6648], ["O", 0.549, 0.5619, 0.684], ["Si", 0.3096, 0.2607, 0.7153], ["Si", 0.5547, 0.1863, 0.7064], ["O", 0.3143, 0.3937, 0.7326], ["O", 0.856, 0.6927, 0.8045], ["O", 0.078, 0.3869, 0.9257], ["O", 0.377, 0.1805, 0.5978]]}, "definitions": "The barrier for holes is the channel's valence edge less the insulator's, and that for electrons is the insulator's conduction edge less the channel's. By our own rule, the glass's valence edge passes over one filled level for every 20 anions, which in oxides usually puts it 0.2 to 0.7 eV under the highest, and with nitrogen can put it further. Its conduction edge passes over up to as many empty levels that are spread over fewer than ten atoms.", "run_times": ["r²SCAN and HSE06 on the channel's crystal in our DFT code (8 atoms): 8 s on 16 vCPUs (Intel Xeon).", "melt, quench and vibrations of the glass with PET-MAD, 6 runs (116 atoms): 2,160 to 2,812 s each on 4 vCPUs (AMD EPYC).", "r²SCAN relaxation of the glass in our DFT code, 6 runs (116 atoms): 204 to 504 s each on 16 vCPUs (AMD EPYC, Intel Xeon).", "levels of the glass in our DFT code, once with HSE06 and twice with dielectric-dependent PBE0, 6 runs (116 atoms): 212 to 333 s each on 16 vCPUs (AMD EPYC).", "melt and quench of the insulator on the channel with PET-MAD, 10 runs (296 atoms): 753 to 2,595 s each on 16 vCPUs (AMD EPYC, Intel Xeon).", "r²SCAN relaxation of the stack in our DFT code, 10 runs (392 atoms): 276 to 676 s each on 16 vCPUs (AMD EPYC, Intel Xeon)."]}